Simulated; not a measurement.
{"formula": "Li2Cr2O7·2H2O", "space_group": "Cc", "property": "effective masses", "method": {"name": "r²SCAN without spin–orbit coupling or phonons, as the bare bands' conductivity masses, averaged over each edge's carriers at 300 K", "program": "The DFT code and BoltzTraP2 26.3.1"}, "notes": ["A carrier's mass is the harmonic mean over directions.", "The distance to the next band is the least at one k-point, among the states within 0.1 eV of the edge.", "A density-of-states mass gives the effective density of states at 300 K, and can lie under the conductivity mass where a band isn't parabolic.", "Values are capped at 50 mₑ. A heavier mass is only rough, and the interpolation's noise can make it far too light.", "Coordinates of k are in the reciprocal axes of the conventional cell.", "The remaining notes are on the crystal's structure and ground state.", "In a chromate or an alkali metal's vanadate, the gap in r²SCAN can be too wide, as four were by 15 to 23% in our tests."], "caution": "Some of these results are doubtful; see the notes after them.", "values": {"electron_mass_mₑ": 19, "electron_masses_by_direction_mₑ": {"at 5° from [101]": 8.1, "along b": "over 50", "at 22° from [10−1]": "over 50"}, "electron_density_of_states_mass_mₑ": 16, "effective_density_of_conduction_states_at_300_K_per_cm3": 1.6e+21, "conduction_bottom_at": "Γ", "distance_to_the_next_conduction_band_eV": 0.0, "hole_mass_mₑ": "over 50", "hole_masses_by_direction_mₑ": {"along b": 38, "at 22° from c": 49, "at 9° from [101]": "over 50"}, "hole_density_of_states_mass_mₑ": 24, "effective_density_of_valence_states_at_300_K_per_cm3": 3e+21, "valence_top_at": "near k = (0, 0.4, 0)", "distance_to_the_next_valence_band_eV": 0.0}, "structure": {"cell": {"a": 12.227, "b": 7.41, "c": 9.177, "beta": 100.2}, "sites": [["Li", "4a", 0, 0.0692, 0], ["Li", "4a", 0.2452, 0.4198, 0.2937], ["Cr", "4a", 0.1752, 0.1489, 0.7724], ["Cr", "4a", 0.3702, 0.186, 0.0387], ["O", "4a", 0.075, 0.193, 0.858], ["O", "4a", 0.1044, 0.3679, 0.3304], ["O", "4a", 0.1362, 0.0073, 0.6421], ["O", "4a", 0.2231, 0.332, 0.7093], ["O", "4a", 0.2859, 0.0546, 0.9002], ["O", "4a", 0.2959, 0.3084, 0.1269], ["O", "4a", 0.3472, 0.3191, 0.4765], ["O", "4a", 0.4504, 0.3164, 0.9617], ["O", "4a", 0.4404, 0.0419, 0.1448], ["H", "4a", 0.0462, 0.4384, 0.27], ["H", "4a", 0.0658, 0.2946, 0.3925], ["H", "4a", 0.3053, 0.3336, 0.5574], ["H", "4a", 0.3419, 0.1907, 0.4542]], "relaxed_in": "r²SCAN", "starting_structure": "a calculated one from the Materials Cloud three-dimensional crystals database, as copied in the data set Massive Atomic Diversity"}, "ground_state": {"method": "r²SCAN", "program": "dft", "energy_above_hull_meV_per_atom": 23, "magnetic_order": "none"}, "notes_on_the_results": {"notes": ["Electrons, whose edge lies at Γ: 8.05 mₑ at 5° from [101], 61 along b and 64 at 22° from [10−1], with a harmonic mean of 19.2. Their density-of-states mass, with all bands and valleys, is 16.1 mₑ. At the edge's own wavevector, the next band lies 0.09 eV higher. Among the states within 0.1 eV of the edge, that vertical distance falls to zero.", "Holes, whose edge lies at a point near k = (0, 0.4, 0): 38.5 mₑ along b, 48.8 at 22° from c and 130 at 9° from [101], with a harmonic mean of 56. Their density-of-states mass, with all bands and valleys, is 24.4 mₑ. At the edge's own wavevector, the next band lies 0.08 eV lower. Among the states within 0.1 eV of the edge, that vertical distance falls to zero.", "A check of the slopes at some points suggests that the interpolation makes the electrons about 8% too heavy.", "The remaining notes are on the crystal's structure and ground state.", "The crystal lies 23 meV per atom above another structure of this formula, one from the Materials Project in space group C2/c."], "on_the_method": {"known_error": "We have no test on bands as narrow as its electrons' and holes', whose masses depend strongly on the functional, and whose real carriers often hop as small polarons."}}, "run_times": {"this_property": ["r²SCAN single point with band energies, 5 runs (34 atoms, 24 k-points): from 14 s (bands at 43 k-points) to 85 s (bands at 320 k-points) on 16 vCPUs (AMD EPYC), summing to 4.1 min.", "r²SCAN single point with band energies (34 atoms, 24 k-points, bands at 1 k-point): 20 s on 4 vCPUs (AMD EPYC).", "BoltzTraP2, band interpolation and Boltzmann transport (34 atoms, 16 bands, 258 irreducible k-points): 9 s on 4 vCPUs (AMD EPYC).", "Together these used 68 vCPU-minutes."]}}